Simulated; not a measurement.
{"formula": "CaAuGa4", "space_group": "Cmcm", "property": "optical response and colour of a metal", "method": {"name": "r²SCAN", "program": "dft", "known_error": "In our tests on 21 metals, its reflectance near 633 nm missed the measured one by 4 percentage points in the median, but by 19 to 28 in copper, TiN and AuAl₂, and in an earlier test by 38 in VN."}, "notes": ["The spectrum is that of independent particles, without local fields or spin–orbit coupling. The free electrons' damping isn't calculated, but taken as 0.1 eV. The transitions between bands are smeared by 0.1 eV, and their lifetimes, which would smooth peaks and dips, are left out.", "A reflectance is a flat surface's at normal incidence, and the colour is that of its mirror reflection in daylight. They and ε are means over polarisations. The film is free-standing and has that mean ε, and the sunlight is AM1.5G. The sphere is far smaller than the wavelength, and a value for a range is a mean over photon energy.", "The lowest plasmon is taken as the first energy at which ε₁ rises through zero with an ε₂ under 2, or under 5 if that zero is sharp. The strongest peak of energy loss can lie far higher. Over 8 eV ε₁ often grazes zero, so the plasmon can be many eV wide, and another zero could have counted. Its energy hasn't been tested against measurement."], "values": {"unscreened_plasma_energy_of_free_electrons_eV": 4.89, "least_unscreened_plasma_energy_over_polarisations_eV": 4.3, "polarisation_of_plasmon_and_onset": "along a", "lowest_plasmon_eV": 13.1, "interband_onset_eV": null, "reflectance_percent": {"450 nm": 66, "550 nm": 69, "633 nm": 69, "650 nm": 69}, "permittivity_at_633_nm": {"ε1": -13, "ε2": 29}, "interband_ε2": {"0.5 eV": 97, "0.75 eV": 76, "1 eV": 57, "1.25 eV": 43, "1.5 eV": 43, "2 eV": 28, "3 eV": 14, "5 eV": 4.7}, "plasmonic_quality_−ε1/ε2_at_633_nm": 0.46, "colour_CIELAB": {"L*": 86, "a*": 0, "b*": 2, "C*": 2}, "sunlight_absorbed_by_an_opaque_piece_percent": 29, "daylight_through_a_10_nm_film_percent": 16, "width_of_hyperbolic_range_eV": 0.0, "absorption_of_a_small_sphere_in_water_um2_per_um3": {"400 to 700 nm": 11, "700 to 1350 nm": 3.1}, "mean_interband_ε2_from_800_to_2500_nm": 61}, "structure": {"cell": {"a": 4.317, "b": 15.527, "c": 6.864}, "sites": [["Ca", "4c", 0, 0.3717, 0.25], ["Au", "4c", 0, 0.7217, 0.25], ["Ga", "4a", 0, 0, 0], ["Ga", "4c", 0, 0.5565, 0.25], ["Ga", "8f", 0, 0.1715, 0.0509]], "relaxed_in": "r²SCAN", "starting_structure": "a calculated one from the Alexandria database"}, "ground_state": {"method": "r²SCAN", "program": "dft", "energy_above_hull_meV_per_atom": 70, "magnetic_order": "none"}, "notes_on_the_results": {"notes": ["The free electrons' plasma energy is 4.89 eV (5.6 along a, 4.3 along b and 4.6 along c). The plasmon is given for light polarised along a, where the crystal conducts best. With the transitions between bands, the lowest plasmon lies at 13.10 eV, where that polarisation's ε₁ rises through zero and ε₂, with the free electrons' part, is 0.51.", "For light polarised along a, the ε₂ of the transitions between bands is already over 1 at 0.3 eV, the lowest energy that is looked at, so no onset is given. A clear window, in which it stays under 1 just above the plasmon, is looked for only where the plasmon lies under 5 eV.", "At 633 nm, depending on the polarisation, it reflects 72% along a, 67% along b and 69% along c, a contrast of 5 points.", "The absorption of a small sphere of it in water has no strong, clear peak between 0.5 and 5 eV, but rises to 97 μm² per μm³ by 5 eV. The sphere's plasmon needs ε₁ near −3.5 and a small ε₂."]}, "run_times": {"this_property": ["r²SCAN single point with independent-particle optics (12 atoms, 320 k-points, 80-point k-mesh for the optics, 159 bands, k·p interpolation between the k-points): 2.1 min on 4 vCPUs (AMD EPYC)."]}}